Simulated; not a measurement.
{"formula": "Nb6PdAu", "space_group": "Pm-3", "property": "relaxed structure and formation energy", "method": {"name": "r²SCAN", "program": "our DFT code", "known_error": "On alloys and other crystals with few anions or none in our tests, it missed measured formation enthalpies by 0.05 eV per atom and volumes by 1.5% on average."}, "notes": ["A learned potential took the relaxation's first steps, and DFT finished it. No distortion of lower symmetry was looked for, except any that an order of spins or orbitals brings, so the crystal may be unstable against one.", "The values with spin–orbit coupling rest on a further run, with no atom moved. All the others leave it out. In our tests on six compounds, our DFT code and VASP differed by 0.01 eV per atom on average in the coupling's effect on the formation energy.", "The hull is built from a list of measured and predicted phases of these elements, in the same method. Most of those were relaxed by a learned potential and then loosely by DFT, which in a few left the potential's cell as it was.", "In our tests the cohesive energies of 22 transition metals missed by 0.4 eV per atom on average, and a compound carries its elements' errors in proportion.", "The states at the Fermi level are averaged over about 0.1 eV.", "The formation energy is relative to bcc Nb, fcc Pd (ferromagnetic in r²SCAN, unlike the real metal; the moments lower it by about 10 meV per atom) and fcc Au.", "Our list of phases has no other structure of this formula, so none was compared."], "structure": {"cell": {"a": 5.196}, "sites": [["Nb", "6f", 0.247, 0, 0.5], ["Pd", "1a", 0, 0, 0], ["Au", "1b", 0.5, 0.5, 0.5]], "relaxed_in": "r²SCAN", "before_relaxation": {"source": "a calculated one, made by putting other elements into a structure from the Materials Project or the Crystallography Open Database and relaxing it with the learned potential PET-OMat", "space_group": "Pm-3", "cell": {"a": 5.223}, "sites": [["Nb", "6f", 0.2481, 0, 0.5], ["Pd", "1a", 0, 0, 0], ["Au", "1b", 0.5, 0.5, 0.5]]}}, "values": {"formation_energy_eV_per_atom": -0.145, "energy_above_hull_meV_per_atom": 18, "cohesive_energy_eV_per_atom": 5.91, "band_gap_eV": 0.0, "states_at_fermi_level_per_eV_per_atom": 1.39, "unenhanced_sommerfeld_coefficient_mJ_per_K2_per_mol_of_atoms": 3.28, "density_g_per_cm3": 10.19, "volume_Å3_per_atom": 17.54, "magnetic_order": "none", "formation_energy_with_spin_orbit_eV_per_atom": -0.162, "band_gap_with_spin_orbit_eV": 0.0, "states_at_fermi_level_with_spin_orbit_per_eV_per_atom": 1.38, "dimensions_of_bonding": 3, "is_polar": false, "nearest_neighbours_Å": {"Nb–Nb": 2.57, "Nb–Pd": 2.9, "Nb–Au": 2.91}, "neighbours": {"Nb": "10 Nb (1 at 2.57, 1 at 2.63 and 8 at 3.18 Å), 2 Pd at 2.90 Å and 2 Au at 2.91 Å", "Pd": "12 Nb at 2.90 Å [icosahedron]", "Au": "12 Nb at 2.91 Å [icosahedron]"}, "lowest_mixture_of_other_formulas": [{"formula": "Nb13Au3", "space_group": "Pmmm", "share_of_atoms": 0.6, "formation_energy_eV_per_atom": -0.11, "structure_is_by_analogy": true}, {"formula": "Nb2Pd", "space_group": "Fmmm", "share_of_atoms": 0.338, "formation_energy_eV_per_atom": -0.244, "structure_is_from": "the Materials Project"}, {"formula": "Nb3PdAu", "space_group": "I4mm", "share_of_atoms": 0.062, "formation_energy_eV_per_atom": -0.244, "structure_is_by_analogy": true}], "energy_above_that_mixture_meV_per_atom": 18}, "notes_on_the_results": {"notes": ["The relaxed crystal is itself among the listed phases, one built by analogy with a form of Nb₆PtAu.", "No lower state came from starting with parallel or opposed spins."]}, "run_times": {"relaxation_and_ground_state": ["The learned potential PET-MAD, first guess at the structure, which DFT may not use (8 atoms): 19 s on 4 vCPUs (AMD EPYC).", "Our DFT code, r²SCAN single point, 13 runs (8 atoms): from 3 s (250 k-points, light settings) to 2.0 min (250 k-points, spin-polarised, light settings) on 4 vCPUs, summing to 5.6 min.", "Our DFT code, r²SCAN single point, 4 runs (16 atoms, spin-polarised, light settings): from 15 s (5×5×5 k-mesh) to 78 s (128 k-points) on 16 vCPUs, summing to 2.4 min.", "Our DFT code, r²SCAN relaxation, 2 runs (8 atoms, 250 k-points, spin-polarised, 5 steps): 26 to 28 s each on 16 vCPUs.", "Our DFT code, r²SCAN single point with band energies (8 atoms, 432 k-points, bands at 100 k-points): 11 s on 4 vCPUs (AMD EPYC).", "Our DFT code, r²SCAN single point with density of states (8 atoms, 128 k-points, 1,024-point k-mesh for the density of states): 13 s on 4 vCPUs (Intel Xeon).", "Our DFT code, r²SCAN+SOC single point with density of states (8 atoms, 128 k-points, 1,024-point k-mesh for the density of states): 29 s on 16 vCPUs (Intel Xeon).", "Together these used 85 vCPU-minutes."]}}